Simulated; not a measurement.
{"formula": "CsCr2TiO8", "space_group": "C2/m", "property": "relaxed structure and formation energy", "method": {"name": "r²SCAN+U (U = 1 eV on Cr and 1.4 eV on Ti)", "program": "dft", "known_error": "On oxides and halides with a U in our tests, it missed measured formation enthalpies by 0.03 eV per atom and volumes by 1% on average. Its competing phases and elements may have used any of our builds. Put on one zero, their energies agreed within 0.13 meV per atom in nine of ten, but about one magnetic run in fifty ended in another state."}, "notes": ["A learned potential took the relaxation's first steps, and DFT finished it. No distortion of lower symmetry was looked for, except any that an order of spins or orbitals brings, so the crystal may be unstable against one.", "The hull is built from a list of measured and predicted phases of these elements, in the same method. Most of those were relaxed by a learned potential and then loosely by DFT, which in a few left the potential's cell as it was.", "The energies of the metals with a U, and of O₂, F₂ and Cl₂, each have a shift that is fitted to measured formation enthalpies.", "The states at the Fermi level are averaged over about 0.1 eV.", "A label such as O1 counts that element's sites, in the structure's order.", "The formation energy is relative to bcc Cs, Cr's fitted energy, Ti's fitted energy and O₂'s fitted energy.", "Our list of phases has no other structure of this formula, so none was compared.", "r²SCAN+U can choose the wrong magnetic order, or give one to a crystal that really has none."], "caution": "Some of these results are doubtful; see the notes after them.", "values": {"formation_energy_eV_per_atom": -2.201, "energy_above_hull_meV_per_atom": 55, "band_gap_eV": 0.0, "states_at_fermi_level_per_eV_per_atom": 0.15, "unenhanced_sommerfeld_coefficient_mJ_per_K2_per_mol_of_atoms": 0.37, "density_g_per_cm3": 3.27, "volume_Å3_per_atom": 17.45, "magnetic_order": "ferromagnetic", "kind_of_order_is_decided_in_this_method": false, "net_moment_μB_per_formula_unit": 1.0, "dimensions_of_bonding": 3, "is_polar": false, "nearest_neighbours_Å": {"Cr–O": 1.6, "Ti–O": 1.94, "Cs–O": 3.19}, "neighbours": {"Cs": "10 O (4 at 3.19, 2 at 3.20 and 4 at 3.30 Å)", "Cr": "4 O (1 at 1.60, 1 at 1.67 and 2 at 1.68 Å) [CrO₄ tetrahedron]", "Ti": "6 O (2 at 1.94 and 4 at 1.96 Å) [TiO₆ octahedron]", "O1": "1 Cr at 1.67 Å and 1 Ti at 1.94 Å (Cr–O–Ti 162°)", "O2": "1 Cr at 1.60 Å and 3 Cs (1 at 3.20 and 2 at 3.30 Å)", "O3": "1 Cr at 1.68 Å, 1 Ti at 1.96 Å (Cr–O–Ti 145°) and 1 Cs at 3.19 Å"}, "shortest_distances_of_other_pairs_Å": {"Cr–Ti": 3.48, "Cs–Cr": 3.91}, "lowest_mixture_of_other_formulas": [{"formula": "CsCr3O8", "space_group": "C2/m", "share_of_atoms": 0.5, "formation_energy_eV_per_atom": -1.967, "structure_is_by_analogy": true}, {"formula": "TiO2", "space_group": "I4_1/amd", "share_of_atoms": 0.25, "formation_energy_eV_per_atom": -3.301, "structure_is_from": "the Materials Project"}, {"formula": "Cs2Cr2O7", "space_group": "C2/c", "share_of_atoms": 0.229, "formation_energy_eV_per_atom": -1.953, "structure_is_by_analogy": true}, {"formula": "O2", "share_of_atoms": 0.021}], "energy_above_that_mixture_meV_per_atom": 55}, "structure": {"cell": {"a": 9.035, "b": 5.504, "c": 8.447, "beta": 94.37}, "sites": [["Cs", "2a", 0, 0, 0], ["Cr", "4i", 0.3635, 0, 0.6945], ["Ti", "2c", 0, 0, 0.5], ["O", "4i", 0.2082, 0, 0.5748], ["O", "4i", 0.3262, 0, 0.8769], ["O", "8j", 0.0387, 0.2488, 0.3423]], "relaxed_in": "r²SCAN+U (U = 1 eV on Cr and 1.4 eV on Ti)", "before_relaxation": {"source": "a calculated one from the Alexandria database", "space_group": "C2/m", "cell": {"a": 9.315, "b": 5.562, "c": 8.554, "beta": 93.25}, "sites": [["Cs", "2a", 0, 0, 0], ["Cr", "4i", 0.3557, 0, 0.6962], ["Ti", "2c", 0, 0, 0.5], ["O", "4i", 0.1975, 0, 0.5877], ["O", "4i", 0.3258, 0, 0.8824], ["O", "8j", 0.0498, 0.2476, 0.3471]]}}, "notes_on_the_results": {"notes": ["Through its 4 O, Cr shares corners with 3 Ti. Through its 6 O, Ti shares corners with 6 Cr. That count leaves out Cs.", "The CsCr₃O₈ in the mixture lies 6 meV per atom below a measured form, which is in space group Pnma (COD 1542252).", "The TiO₂ in the mixture lies 8 meV per atom below its usual form, which is in space group P4_2/mnm (COD 9001681).", "The magnetic order is undecided, since the lowest states are too close to rank with confidence.", "Occupations of the d shells' natural orbitals, out of 1 for each spin, with U = 1 eV on Cr and 1.4 eV on Ti: Cr, majority 0.59, 0.55, 0.44, 0.42 × 2 and minority 0.41, 0.40 × 2, 0.36, 0.34; Ti, majority 0.32, 0.28, 0.25, 0.23, 0.16 and minority 0.26 × 2, 0.14 × 2, 0.13.", "The electrons with a U may settle in several states, and this is the lowest that a search found in this cell.", "Its Fermi level lies about 0.5 eV above a gap of about 1.7 eV, with 1 electron between them for every 12 atoms.", "The crystal comes out as a metal with its U, which suits insulators: a U favours moments, and an order of charges or orbitals that would open a gap can be missed."]}, "run_times": {"relaxation_and_ground_state": ["The learned potential PET-OMat, first guess at the structure, which DFT may not use (12 atoms): 5 s on 4 vCPUs (AMD EPYC).", "r²SCAN+U single point, 9 runs (12 atoms): from 7 s (24 k-points, spin-polarised, light settings) to 27 s (50 k-points, spin-polarised) on 4 vCPUs (Intel Xeon), summing to 2.5 min.", "r²SCAN+U single point, 22 runs (spin-polarised): from 8 s (12 atoms, 128 k-points, light settings) to 57 s (24 atoms, 240 k-points) on 16 vCPUs (Intel Xeon), summing to 6.7 min.", "r²SCAN+U search for the lowest filling of the orbitals, 2 runs (12 atoms, 18 k-points, spin-polarised, light settings): 20 s to 1.8 min each on 4 vCPUs (Intel Xeon).", "r²SCAN+U relaxation (12 atoms, 180 k-points, spin-polarised, 7 steps): 40 s on 16 vCPUs (Intel Xeon).", "r²SCAN+U single point (12 atoms, 120 k-points, spin-polarised, light settings): 2.1 min on 16 vCPUs (Intel Xeon).", "r²SCAN+U single point with band energies, 2 runs (12 atoms, 480 k-points, spin-polarised): 25 s (bands at 23 k-points) and 40 s (bands at 282 k-points) on 16 vCPUs (Intel Xeon).", "Together these used 3.1 vCPU-hours."]}}